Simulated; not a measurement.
{"formula": "Ti4SnC2Te", "space_group": "P-6m2", "property": "Bader charges", "method": {"name": "r²SCAN, with Bader's analysis of the density", "program": "our DFT code", "known_error": "In our tests on over 100 crystals, our DFT code's and VASP's mean charges of an element differed by 0.01 e in the median, and by about 0.3 e at most, in perchlorates, where our DFT code's match a calculation with all the electrons."}, "notes": ["A Bader charge is not an oxidation state: in a salt it's usually smaller, and in an alloy it also counts how the atoms share the space.", "Our own script averages the atoms' charges, and gives any maximum of the density on a bond between two like atoms of a non-metal or metalloid to those atoms.", "Electrons between the atoms, as in an electride, count as an atom's unless the density has a maximum there.", "The values leave out spin–orbit coupling."], "values": {"mean_charges_e": {"Ti": 1.51, "Sn": -0.87, "C": -2.11, "Te": -0.96}, "mean_basin_volumes_Å3": {"Ti": 9.8, "Sn": 27.3, "C": 14.4, "Te": 25.2}}, "structure": {"cell": {"a": 3.26, "c": 13.072}, "sites": [["Ti", "2g", 0, 0, 0.3407], ["Ti", "2h", "1/3", "2/3", 0.1764], ["Sn", "1a", 0, 0, 0], ["C", "2i", "2/3", "1/3", 0.258], ["Te", "1d", "1/3", "2/3", 0.5]], "relaxed_in": "r²SCAN", "starting_structure": "a calculated one from the Open Quantum Materials Database"}, "ground_state": {"method": "r²SCAN", "program": "our DFT code", "energy_above_hull_meV_per_atom": 82, "magnetic_order": "none"}, "run_times": {"this_property": ["Our DFT code, r²SCAN single point with Bader charges (8 atoms, 900 k-points): 28 s on 4 vCPUs (Intel Xeon)."]}}